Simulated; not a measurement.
{"formula": "Cs2CdGe3Se8", "space_group": "P2_12_12_1", "property": "relaxed structure and ground state", "method": {"name": "LDA", "program": "dft", "in_general": "The crystal is relaxed with density functional theory in a plane-wave PAW code, using LDA, the local density approximation, with spin. DFT starts from a learned potential's guess (PET-MAD or PET-OMat) where that lies near the starting structure, and from the starting structure too where the guess goes far. A few collinear magnetic orders are tried wherever a moment survives, and the relaxation keeps the starting symmetry unless such an order lowers it. All this is at 0 K, for perfectly ordered crystals, without zero-point energy, spin–orbit coupling, a Hubbard U or long-range dispersion forces.", "caveats": ["Its PAW files were made for PBE, and in tests two programs' LDA formation energies typically differed by 0.01 eV per atom, and by 0.02 in oxides."]}, "values": {"volume_Å3_per_atom": 28.52, "density_g_per_cm3": 5.11, "formation_energy_eV_per_atom": -0.607, "band_gap_eV": 1.21, "least_direct_gap_eV": 1.23, "magnetic_order": "none"}, "structure": {"cell": {"a": 7.562, "b": 12.07, "c": 17.496}, "sites": [["Cs", "4a", 0.2371, 0.1837, 0.346], ["Cs", "4a", 0.2453, 0.1149, 0.9505], ["Cd", "4a", 0.0176, 0.0033, 0.6541], ["Ge", "4a", 0.0134, 0.5247, 0.3455], ["Ge", "4a", 0.2397, 0.5568, 0.6747], ["Ge", "4a", 0.2402, 0.5701, 0.0172], ["Se", "4a", 0.0121, 0.9032, 0.2637], ["Se", "4a", -0.0046, 0.3913, 0.4478], ["Se", "4a", 0.0121, 0.1337, 0.7729], ["Se", "4a", 0.0212, 0.1346, 0.5356], ["Se", "4a", 0.2242, 0.3632, 0.6449], ["Se", "4a", 0.229, 0.1419, 0.1503], ["Se", "4a", 0.2312, 0.3764, 0.0462], ["Se", "4a", 0.2403, 0.3627, 0.8388]], "relaxed_in": "LDA", "starting_structure": "a measured one from the Crystallography Open Database", "before_relaxation": {"space_group": "P2_12_12_1", "cell": {"a": 7.705, "b": 12.682, "c": 17.821}, "sites": [["Cs", "4a", 0.2319, 0.1877, 0.3469], ["Cs", "4a", 0.2455, 0.1227, 0.9483], ["Cd", "4a", 0.0206, 0.0009, 0.6529], ["Ge", "4a", 0.0205, 0.527, 0.3455], ["Ge", "4a", 0.2355, 0.5508, 0.6759], ["Ge", "4a", 0.2397, 0.5618, 0.0166], ["Se", "4a", 0.002, 0.9136, 0.2626], ["Se", "4a", 0.0029, 0.4026, 0.4477], ["Se", "4a", 0.0079, 0.1244, 0.7716], ["Se", "4a", 0.0149, 0.1254, 0.5337], ["Se", "4a", 0.2187, 0.3691, 0.6398], ["Se", "4a", 0.2219, 0.1349, 0.1502], ["Se", "4a", 0.2316, 0.3803, 0.0514], ["Se", "4a", 0.2381, 0.3667, 0.8421]]}}, "measured": ["Measured at an unlisted temperature: a = 7.705 Å, b = 12.682 Å and c = 17.821 Å (Morris et al., Chemistry of Materials, 2013; COD 4001810). The relaxed volume is 8.3% smaller. In the measured cell, the relaxed fractional coordinates put every atom within 0.16 Å of its measured place. One Cs atom's nearest Cs in the measured crystal lies at 4.33 Å, and in the relaxed one those two lie 4.04 Å apart. Either the calculation or the measurement may be at fault, since published coordinates are often much less sure than the cell."], "notes_on_the_results": {"notes": ["Relaxed Cs₂CdGe₃Se₈: space group P2_12_12_1, 56 atoms in the primitive cell, 28.52 Å³ per atom, 5.11 g/cm³", "Neighbours: Cs1 has 10 Se at 3.46 to 4.20 Å and 1 Cs at 4.04 Å [1 more Se at 4.46 Å]. Cs2 has 9 Se at 3.51 to 3.89 Å. Cd has 4 Se (1 at 2.59, 1 at 2.60 and 2 at 2.61 Å) [CdSe₄ tetrahedron, angles 97 to 116°]. Ge1, Ge2 and Ge3 have 4 Se at 2.31 to 2.42 Å [GeSe₄ tetrahedron, angles 97 to 118°]. Se1 and Se7 have 2 Ge at 2.37 to 2.42 Å (82 to 100° apart) and 3 Cs at 3.57 to 4.05 Å. Se2 has 2 Ge at 2.38 and 2.41 Å (102° apart) and 3 Cs (1 at 3.58, 1 at 3.71 and 1 at 4.20 Å). Se3 and Se6 have 1 Ge at 2.31 to 2.32 Å, 1 Cd at 2.60 to 2.61 Å (Ge–Se–Cd 95 to 100°) and 2 Cs at 3.46 to 3.68 Å. Se4 has 1 Ge at 2.32 Å, 1 Cd at 2.61 Å (Ge–Se–Cd 96°) and 3 Cs (1 at 3.70, 1 at 3.75 and 1 at 3.79 Å). Se5 has 2 Ge at 2.39 and 2.40 Å (83° apart) and 2 Cs at 3.73 and 3.92 Å. Se8 has 1 Ge at 2.31 Å, 1 Cd at 2.59 Å (Ge–Se–Cd 103°) and 1 Cs at 3.57 Å. The shortest Ge–Ge distance is 3.16 Å and Cd–Ge 3.63 Å.", "Formation energy: −0.607 eV per atom, from bcc Cs (space group Im-3m), hcp Cd (space group P6_3/mmc), Ge (space group Fd-3m) and trigonal Se (space group P3_121).", "Magnetism: no moments survive from a start with parallel spins.", "Band gap (LDA): 1.21 eV, indirect, from a point near k = (0, 0.33, 0) to Γ. At their nearest, the two edges' k-points lie 0.17 Å⁻¹ apart. The least direct gap is 1.23 eV, at Γ. Here k is in the reciprocal axes of the conventional cell."]}, "run_times": {"this_calculation": ["The learned potential PET-MAD, first guess at the structure, which DFT may not use (56 atoms): 22 s on 4 vCPUs (AMD EPYC).", "LDA single point, 2 runs (56 atoms): 48 s (8 k-points, spin-polarised) and 67 s (45 k-points) on 16 vCPUs (AMD EPYC).", "LDA relaxation, 2 runs (56 atoms, 8 k-points): 21 s (2 steps) and 54 s (8 steps) on 16 vCPUs (AMD EPYC).", "LDA single point with band energies, 2 runs (56 atoms, 8 k-points): 70 s (bands at 12 k-points) and 95 s (bands at 28 k-points) on 16 vCPUs.", "Together these used 96 vCPU-minutes."]}}